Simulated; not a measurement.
{"formula": "Cu2CdSiS4", "space_group": "Pmn2_1", "property": "core-level binding energy in X-ray photoemission", "of": {"line": "Si 2p3/2"}, "method": {"name": "HSE06 without the valence electrons' spin–orbit coupling, with a core electron taken out of one atom in a supercell of 32 atoms, and the valence electrons relaxed (ΔSCF)", "program": "dft", "known_error": "In our tests without moments, this calculation in HSE06 missed 25 measured lines of B to Ti by 0.45 eV on average, mostly on the low side."}, "notes": ["The hole leaves the supercell charged. The DFT code adds 0.36 eV for its periodic images, with the electrons' permittivity of 6.6 to 7.0 that it gives in r²SCAN.", "Counted from the valence band's top, an energy tells as much of that top as of the atom's charge, and a spectrum that is counted from the Fermi level would lie higher.", "The energies are the calculation's own, with no measured line to set their scale. In the supercell, the DFT code's search for a lower state of the electrons was off. Satellites, vibrations and surfaces are left out.", "The remaining notes are on the crystal's structure and ground state.", "r²SCAN puts Cu's and Ag's filled d levels too high, so such a compound's gap is typically 0.6 to 1.1 eV too narrow, and can close."], "values": {"binding_energy_from_the_valence_band_top_eV": 100.56, "counted_from": "the valence band's top"}, "structure": {"cell": {"a": 7.61, "b": 6.439, "c": 6.241}, "sites": [["Cu", "4b", 0.2485, 0.1752, 0], ["Cd", "2a", 0, 0.3469, 0.4969], ["Si", "2a", 0, 0.6809, 0.9934], ["S", "2a", 0, 0.3589, 0.9041], ["S", "2a", 0, 0.7086, 0.3359], ["S", "4b", 0.2238, 0.8405, 0.8653]], "relaxed_in": "r²SCAN", "starting_structure": "a calculated one from the Materials Project"}, "ground_state": {"method": "r²SCAN", "program": "dft", "energy_above_hull_meV_per_atom": 0, "magnetic_order": "none"}, "notes_on_the_results": {"notes": ["The same calculation in plain r²SCAN gives 102.77 eV. Part of that difference is the core's own, and alike in all of the element's crystals."]}, "run_times": {"this_property": ["HSE06 single point (16 atoms, 32 k-points): 73 s on 16 vCPUs (AMD EPYC).", "r²SCAN DFPT permittivity and Born charges with their ground state (16 atoms, 72 k-points, 640-point k-mesh for the field's response in a reduced basis): 2.9 min on 16 vCPUs (AMD EPYC).", "pydefect, image-charge correction: 1 s on 4 vCPUs (AMD EPYC).", "HSE06 ΔSCF core-level binding energy from a ground state and a spin-polarised core-hole run (32 atoms, 16 k-points): 20 min on 16 vCPUs (Intel Xeon).", "r²SCAN single point (16 atoms, 32 k-points): 8 s on 4 vCPUs (AMD EPYC).", "r²SCAN ΔSCF core-level binding energy from a ground state and a spin-polarised core-hole run (32 atoms, 16 k-points): 35 s on 16 vCPUs (AMD EPYC).", "Together these used 6.5 vCPU-hours."]}}